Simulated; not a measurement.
{"formula": "Mn5Co", "space_group": "Cmmm", "property": "altermagnetism and spin splitting", "method": {"name": "r²SCAN", "program": "dft", "known_error": "Its classing of a given order agreed with a second analysis for all 137 antiferromagnets in our tests, so it is as sure as the calculated order and structure."}, "notes": ["These values belong to the calculated collinear order, which may well not be the real one, and another order would have others.", "The remaining notes are on the crystal's structure and ground state.", "r²SCAN puts the magnetic metals Cr, Fe and Co too low in energy beside many of their compounds, so one that has been made can seem unstable, most of all where that element is among its competing phases.", "r²SCAN can give a metal moments that are too large, or that the real one lacks, and can choose the wrong order.", "r²SCAN's large moments on Mn made several metals' volumes over 5% too large in our tests."], "caution": "The crystal's structure or ground state is in some doubt; see the notes after the results.", "structure": {"cell": {"a": 4.245, "b": 9.043, "c": 4.244}, "sites": [["Mn", "2a", 0, 0, 0], ["Mn", "4i", 0, 0.3375, 0], ["Mn", "4j", 0, 0.1666, 0.5], ["Co", "2c", 0.5, 0, 0.5]], "relaxed_in": "r²SCAN", "starting_structure": "a calculated one from the Alexandria database"}, "values": {"is_altermagnet": false, "largest_spin_moment_within_a_sphere_μB": 3.62}, "ground_state": {"method": "r²SCAN", "program": "dft", "energy_above_hull_meV_per_atom": 52, "magnetic_order": "antiferromagnetic"}, "notes_on_the_results": {"notes": ["In the calculated order, spins are opposed in all of the Mn1–Mn2 pairs at 2.58 Å and in none of the Co–Mn3 pairs at 2.60 Å. An element's sites are numbered as they come in the structure. The real crystal's pattern can be another.", "It isn't an altermagnet, since a translation takes one spin's atoms to the other's, which makes the two spins' bands the same at every k-point. None of the orders that were searched is one.", "The remaining notes are on the crystal's structure and ground state.", "The crystal's relaxation moved far from the starting structure."]}}